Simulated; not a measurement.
{"formula": "SrCa2Sc6O12", "space_group": "P-3", "property": "phonon spectrum", "method": {"name": "harmonic phonons by finite displacements in r²SCAN", "program": "Our DFT code for the forces and phonopy 4.13 for the interpolation, with our own scripts for the force constants and sums", "known_error": "In our tests of r²SCAN, 11 of 136 crystals with a measured structure had an imaginary mode, and in 7 crystals whose lowest mode was at 20i to 73i cm⁻¹, VASP's lay within 9 cm⁻¹ of it."}, "notes": ["The force constants are from frozen waves at 6 distinct wavevectors, on a superlattice that is at least 12 Å across.", "The LO–TO splitting is from Born charges and ε∞ found by perturbation theory in our DFT code with r²SCAN.", "The optical frequencies at Γ are without the shift of the longitudinal modes.", "The zone's boundary is listed only where a wave doubles the cell.", "The dispersion's lines are in the reciprocal axes of the conventional cell, and run from Γ up to the wave that doubles the primitive cell. A point with * is interpolated, which is least sure for the lowest branches, and can make a real mode imaginary. At ζ = 0 the longitudinal modes have their shift for that direction. A mode with * that lies below the lowest calculated one may be the interpolation's own error.", "A negative frequency is an imaginary one.", "The remaining notes are on the crystal's structure and ground state.", "The gap in r²SCAN is typically 20 to 30% too narrow, by our tests."], "caution": "Some of these results are doubtful; see the notes after them.", "structure": {"cell": {"a": 9.632, "c": 3.164}, "sites": [["Sr", "1a", 0, 0, 0], ["Ca", "2d", "1/3", "2/3", 0.2483], ["Sc", "6g", 0.002, 0.3501, 0.2552], ["O", "6g", 0.1078, 0.8099, 0.2467], ["O", "6g", 0.1275, 0.525, 0.7498]], "relaxed_in": "r²SCAN", "starting_structure": "a calculated one from the Materials Project"}, "values": {"has_imaginary_modes": true, "most_imaginary_frequency_cm-1": -65, "most_imaginary_at": "M", "highest_frequency_cm-1": 679, "optical_frequencies_at_gamma_cm-1": [-61, 105, 105, 140, 140, 146, 146, 149, 149, 152, 159, 175, 177, 177, 180, 191, 193, 193, 206, 277, 300, 312, 312, 312, 312, 315, 316, 316, 351, 351, 355, 355, 357, 371, 371, 376, 382, 382, 391, 392, 400, 400, 402, 402, 412, 417, 417, 429, 464, 464, 496, 496, 537, 576, 592, 623, 623, 629, 663, 663], "highest_longitudinal_frequency_at_gamma_cm-1": 676, "frequencies_at_zone_boundary_cm-1": {"M": [-65, 79, 80, 81, 97, 98, 114, 128, 132, 138, 144, 154, 165, 166, 173, 179, 181, 185, 203, 212, 223, 236, 247, 267, 276, 289, 292, 313, 314, 316, 328, 347, 352, 360, 366, 369, 371, 374, 376, 379, 395, 398, 405, 405, 411, 412, 413, 413, 430, 447, 454, 481, 485, 499, 518, 570, 576, 616, 628, 633, 661, 666, 679], "L": [60, 63, 158, 162, 163, 168, 173, 205, 205, 213, 216, 217, 227, 229, 236, 236, 237, 243, 244, 267, 274, 284, 294, 296, 297, 319, 320, 346, 346, 351, 351, 360, 364, 375, 375, 378, 379, 396, 398, 404, 407, 410, 410, 417, 417, 455, 457, 460, 462, 467, 468, 489, 490, 491, 491, 500, 503, 571, 576, 576, 577, 591, 591], "A": [64, 64, 160, 160, 162, 162, 170, 203, 211, 222, 222, 223, 223, 233, 233, 239, 239, 241, 241, 257, 264, 281, 281, 291, 291, 330, 331, 350, 350, 352, 352, 361, 362, 375, 375, 376, 376, 394, 395, 408, 408, 408, 408, 414, 428, 452, 452, 455, 455, 484, 484, 485, 486, 486, 488, 500, 501, 577, 577, 578, 578, 585, 589]}, "dispersion_cm-1": {"(ζ, 0, 0)": {"ζ = 0": [-61, 0, 0, 0, 105, 106, 140, 144, 146, 149, 149, 152, 159, 175, 177, 177, 177, 180, 191, 193, 193, 206, 277, 300, 311, 311, 312, 315, 316, 316, 317, 351, 351, 355, 357, 371, 371, 374, 376, 382, 391, 392, 400, 400, 402, 402, 412, 417, 417, 429, 453, 464, 496, 496, 537, 576, 592, 618, 623, 629, 663, 663, 675], "ζ = 1/4*": [-62, 43, 45, 76, 99, 111, 121, 125, 137, 138, 153, 160, 163, 164, 169, 177, 182, 189, 194, 199, 210, 235, 254, 275, 285, 302, 314, 314, 316, 322, 326, 343, 352, 356, 364, 366, 371, 376, 379, 383, 389, 393, 400, 404, 410, 411, 412, 421, 423, 430, 456, 469, 492, 497, 530, 570, 585, 619, 626, 628, 662, 666, 676], "ζ = 1/2": [-65, 79, 80, 81, 97, 98, 114, 128, 132, 138, 144, 154, 165, 166, 173, 179, 181, 185, 203, 212, 223, 236, 247, 267, 276, 289, 292, 313, 314, 316, 328, 347, 352, 360, 366, 369, 371, 374, 376, 379, 395, 398, 405, 405, 411, 412, 413, 413, 430, 447, 454, 481, 485, 499, 518, 570, 576, 616, 628, 633, 661, 666, 679]}, "(ζ, ζ, 0)": {"ζ = 0": [-61, 0, 0, 0, 105, 106, 140, 144, 146, 149, 149, 152, 159, 175, 177, 177, 177, 180, 191, 193, 193, 206, 277, 300, 311, 311, 312, 315, 316, 316, 317, 351, 351, 355, 357, 371, 371, 374, 376, 382, 391, 392, 400, 400, 402, 402, 412, 417, 417, 429, 453, 464, 496, 496, 537, 576, 592, 618, 623, 629, 663, 663, 675], "ζ = 1/3*": [-70, 76, 83, 83, 97, 97, 117, 119, 119, 160, 161, 161, 164, 164, 167, 182, 182, 188, 200, 200, 211, 247, 247, 248, 284, 284, 312, 315, 315, 324, 324, 325, 349, 354, 366, 369, 369, 376, 376, 393, 393, 399, 399, 405, 410, 413, 413, 413, 442, 452, 452, 480, 480, 499, 515, 572, 572, 619, 619, 636, 664, 673, 673], "ζ = 1/2": [-65, 79, 80, 81, 97, 98, 114, 128, 132, 138, 144, 154, 165, 166, 173, 179, 181, 185, 203, 212, 223, 236, 247, 267, 276, 289, 292, 313, 314, 316, 328, 347, 352, 360, 366, 369, 371, 374, 376, 379, 395, 398, 405, 405, 411, 412, 413, 413, 430, 447, 454, 481, 485, 499, 518, 570, 576, 616, 628, 633, 661, 666, 679]}, "(0, 0, ζ)": {"ζ = 0": [-55, 0, 0, 0, 105, 105, 140, 140, 146, 146, 149, 149, 153, 159, 177, 177, 178, 180, 191, 193, 193, 207, 277, 301, 311, 311, 312, 312, 316, 316, 351, 351, 355, 355, 356, 371, 371, 376, 382, 382, 388, 391, 400, 400, 402, 402, 412, 417, 417, 429, 464, 464, 496, 496, 537, 576, 592, 623, 623, 628, 663, 663, 676], "ζ = 1/4": [68, 68, 111, 130, 130, 159, 159, 168, 168, 178, 184, 194, 194, 201, 225, 234, 245, 247, 247, 255, 255, 270, 302, 302, 302, 309, 318, 318, 326, 326, 335, 335, 349, 362, 362, 371, 373, 373, 387, 390, 390, 391, 391, 392, 427, 427, 441, 441, 450, 452, 464, 464, 493, 493, 500, 526, 553, 598, 601, 601, 626, 626, 652], "ζ = 1/2": [64, 64, 160, 160, 162, 162, 170, 203, 211, 222, 222, 223, 223, 233, 233, 239, 239, 241, 241, 257, 264, 281, 281, 291, 291, 330, 331, 350, 350, 352, 352, 361, 362, 375, 375, 376, 376, 394, 395, 408, 408, 408, 408, 414, 428, 452, 452, 455, 455, 484, 484, 485, 486, 486, 488, 500, 501, 577, 577, 578, 578, 585, 589]}}, "density_of_states": {"bin_width_cm-1": 40, "percent_of_modes": [0, 3, 3, 5, 9, 9, 7, 7, 10, 13, 10, 7, 6, 1, 4, 4, 2], "percent_imaginary": 0.4}, "mean_frequency_cm-1": null, "zero_point_energy_meV_per_atom": null, "vibrational_entropy_J_per_K_mol_atoms": null, "isochoric_heat_capacity_J_per_K_mol_atoms": null}, "ground_state": {"method": "r²SCAN", "program": "our DFT code", "energy_above_hull_meV_per_atom": 30, "magnetic_order": "none"}, "notes_on_the_results": {"notes": ["There are imaginary modes at 2 of the 6 wavevectors that were calculated. The lowest calculated mode is 65i cm⁻¹ at M. It has 84% of its kinetic energy on Sr and 14% on O, and moves the atoms mostly along c. Sr moves furthest. So the crystal would distort at 0 K, unless zero-point motion prevents it. Heat can make such a structure stable, which harmonic phonons can't show.", "The sums over the modes don't count as values, since they need every mode to be real. With every imaginary mode, which is 0.4% of all, taken as a real one of the same size, the sums over the zone give a mean frequency of 342 cm⁻¹, a zero-point energy of 63.6 meV per atom, and at 298 K an entropy of 18.4 and a heat capacity of 19.6 J/(K·mol of atoms)."]}, "run_times": {"this_property": ["Our DFT code, r²SCAN single point, 23 runs (21 atoms, 48 k-points): 16 to 31 s each on 4 vCPUs (AMD EPYC), summing to 10 min.", "Our DFT code, r²SCAN single point, 120 runs: from 13 s (42 atoms, 24 k-points) to 64 s (84 atoms, 12 k-points) on 16 vCPUs (AMD EPYC), summing to 56 min.", "Our DFT code, r²SCAN DFPT permittivity and Born charges with their ground state (21 atoms, 45 k-points, further k-points of its own for the field's response): 21 s on 16 vCPUs (AMD EPYC).", "phonopy, phonon spectrum and thermal properties from given force constants (21 atoms): 10 s on 4 vCPUs (AMD EPYC).", "phonopy, phonon density of states from given force constants (21 atoms): 6 s on 4 vCPUs (AMD EPYC).", "phonopy, phonon dispersion from given force constants (21 atoms): 2 s on 4 vCPUs (AMD EPYC).", "Together these used 16 vCPU-hours."]}}